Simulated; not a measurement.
{"formula": "Mg2HgS3", "space_group": "Fdd2", "property": "lattice thermal conductivity", "of": {"temperature_K": 600}, "method": {"name": "the phonons' Boltzmann equation with three-phonon, four-phonon and isotope scattering, and wave-like tunnelling between branches, on forces from r²SCAN", "program": "The DFT code, phono3py 4.13 and FourPhonon 1.3, with our own scripts for the force constants", "known_error": "In our tests near 300 K, some in PBEsol, crystals that were too anharmonic for this method or had imaginary modes came out at 0.3 to 4 times the measured value."}, "notes": ["Mg and Hg are ordered here on sites with like surroundings, over which a real sample may mix them at random. The conductivity is the ordered model's. Scattering by disorder is left out, so the disordered alloy's may be several times lower, above all where it mixes unlike masses.", "Wavevectors q are in the reciprocal axes of the conventional cell.", "The values leave out spin–orbit coupling.", "The remaining notes are on the crystal's structure and ground state.", "The gap in r²SCAN is typically 20 to 30% too narrow, by our tests."], "caution": "Some of these results are doubtful; see the notes after them.", "values": {"conductivity_W_per_m_K": null}, "structure": {"cell": {"a": 8.116, "b": 24.353, "c": 11.504}, "sites": [["Mg", "8a", 0, 0, 0], ["Mg", "8a", 0, 0, 0.4986], ["Mg", "16b", 0.0015, 0.1657, 0.4978], ["Hg", "16b", 0.0004, 0.3312, 0.4989], ["S", "16b", 0, 0.2455, 0.3684], ["S", "16b", 0.0102, 0.0811, 0.875], ["S", "16b", 0.0092, 0.4173, 0.8775]], "relaxed_in": "r²SCAN", "starting_structure": "a calculated one from the Alexandria database"}, "ground_state": {"method": "r²SCAN", "program": "dft", "energy_above_hull_meV_per_atom": 34, "magnetic_order": "none"}, "notes_on_the_results": {"notes": ["The conductivity isn't settled, since in displacements as large as thermal motion's at 600 K the cubic forces are 33.4% of the harmonic ones, and we trust force constants of the lattice at rest only up to 30%. Its phonons' widths are on average 5.8% of their frequencies. The fitted force constants give no imaginary phonon.", "The solution itself came to 0.94 W/(m K), as a mean over directions. That and the figures below may be far off, and count as no values. In our tests, crystals that were too anharmonic mostly came out at 0.4 to 0.9 times their measured conductivities, but CuI at 4 times. The force constants were fitted to the forces in 70 randomly displaced supercells, with Born charges found by perturbation theory with r²SCAN.", "By direction, the solution came to 0.93 W/(m K) along a, 0.92 along b and 0.98 along c.", "The heat capacity is 1.70 MJ/(m³ K). In displacements as large as classical thermal motion's, the cubic forces are 33% of the harmonic ones. The strongest bonds set that figure, which says little of a loosely held atom. Over all the modes, most of which carry little heat, the phonons' widths are on average 5.8% of their frequencies, and would be 3.7% without four-phonon scattering. Four-phonon collisions make 34% of the scattering of those that carry the heat.", "Half of the heat is carried by phonons below 35 cm⁻¹, and nine tenths below 155, in a spectrum that reaches 401 and whose widest gap runs from 286 to 308. Half is carried by free paths of over 5.5 nm, in modes that hold 0.92% of the heat capacity. Half is carried by phonons that are faster than 1.8 km/s, and half by those that live longer than 4.1 ps. These medians follow whichever modes still carry the heat, so more scattering can raise them.", "By frequency, in steps of 50 cm⁻¹ from zero, the shares of the heat are 53, 13, 22, 5, 1 and 1%, with 4% above 300. By branch, counted from the lowest at each wavevector, the first 6 carry 20, 20, 9, 1, 0 and 0%, and the other 66 together 49%.", "These are the 8 modes with the largest shares of the heat on this mesh of 300 wavevectors, each with its number of equivalent wavevectors, its frequency, speed and lifetime, and their joint share: branch 3 at q = (0, 1/3, 0), ×2, 21 cm⁻¹, 4.2 km/s, 47 ps, 7.5%; branch 2 at q = (0, 1/3, 0), ×2, 13 cm⁻¹, 2.7 km/s, 61 ps, 4.1%; branch 2 at q = (0, 0, 1/5), ×2, 13 cm⁻¹, 2.1 km/s, 55 ps, 3.3%; branch 2 at q = (0, 1/3, 1/5), ×4, 14 cm⁻¹, 2.0 km/s, 37 ps, 3.1%; branch 2 at q = (1/5, 1/3, 1/5), ×8, 25 cm⁻¹, 2.3 km/s, 10 ps, 2.7%; branch 1 at q = (0, 0, 1/5), ×2, 12 cm⁻¹, 2.0 km/s, 47 ps, 2.5%; branch 1 at q = (0, 1/3, 1/5), ×4, 14 cm⁻¹, 1.8 km/s, 32 ps, 2.3%; branch 1 at q = (0, 1/3, 0), ×2, 7 cm⁻¹, 1.6 km/s, 89 ps, 2.0%. The modes nearest Γ also stand for the longer waves that the mesh misses, so their shares, and those of the lowest frequencies, depend on the mesh. The four-phonon rates are sampled at random, so the lifetime and share of a mode that is scattered mostly that way can be far off.", "It would be 41% higher without four-phonon scattering, the same with one isotope of each element, and 3% higher by relaxation times. Tunnelling between modes gives 36% of it, or 0.34 W/(m K), which is left out of the shares of the heat above. Our own correction for the longest sound waves, which phono3py's mesh samples poorly, gives 7% of the conductivity. In grains of 100 nm, whose walls scatter every phonon, it is 0.81 W/(m K), or 86% as much. That includes 0.34 W/(m K) of tunnelling, which was calculated again with the walls' scattering added to the modes' widths. Of the heat in those grains, tunnelling aside, half is carried below 89 cm⁻¹ and nine tenths below 170, and the lowest three branches carry 37%. With tunnelling, the conductivity within such a grain is 0.86 W/(m K) along a, 0.72 along b and 0.84 along c. Tunnelling isn't calculated again for the mean values without four-phonon scattering and with one isotope of each element, but is held at 0.34 W/(m K).", "By the fitted force constants, the lowest optical mode at Γ is 29 cm⁻¹, moving the atoms mostly along a, with 86% of its kinetic energy on Hg and 11% on S; and the lowest mode of the waves that double the cell, at the zone-boundary point q = (0, 1, 0), is 20 cm⁻¹, moving the atoms mostly along a, with 69% of its kinetic energy on Hg and 21% on S. Under 40 cm⁻¹ the fit can be off by tens of cm⁻¹, and can hide a weak instability. A mode can be low because its atoms are heavy, so these shares needn't show which atom is held most loosely.", "At 600 K its phonons are strongly damped. Heat then also shifts their frequencies, which is left out, and can change the value by a third or more. This cell is nearly made up of copies of a smaller one, whose branches it folds together, so tunnelling's share isn't settled. In our test, on structures that a learned potential relaxed and with its forces, practically pure MgO, Si and AlN in cells of 16 to 64 atoms got 11 to 25% less conductivity than in their own cells, and up to 22% of it counted as tunnelling, against under 1%.", "A separate calculation of its harmonic spectrum, by frozen waves, found no imaginary mode at its own wavevectors."]}, "run_times": {"this_property": ["Drawing of randomly displaced supercells: 2 s on 4 vCPUs (Intel Xeon).", "r²SCAN single point, 74 runs: from 12 s (72 atoms, 4 k-points) to 68 s (120 atoms, 2×2×2 k-mesh) on 16 vCPUs (AMD EPYC), summing to 33 min.", "r²SCAN DFPT permittivity and Born charges with their ground state (24 atoms, 32 k-points, further k-points of its own for the field's response): 2.0 min on 16 vCPUs (AMD EPYC).", "phono3py and FourPhonon, phonon Boltzmann transport with three-phonon scattering and randomly sampled four-phonon processes, after a fit of force constants to given forces (24 atoms, 300 three-phonon q-points): 13 min on 16 vCPUs (AMD EPYC).", "Together these used 13 vCPU-hours."]}}